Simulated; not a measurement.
{"title": "A matched pair for the selective deposition of Mo: Mo(PhEt)₂, with EtOH as the inhibitor, on Mo(110) and on SiO₂", "precursor": "Mo(PhEt)₂ [bis(ethylbenzene)molybdenum]", "inhibitor": "EtOH [ethanol]", "co-reactant": "H₂ [hydrogen]", "series": ["Selective deposition: each precursor, after EtOH [ethanol], on two surfaces. The first is bare Mo(110), and the second is amorphous SiO₂ with 4.1 OH per nm²", "Selective deposition: Mo(PhEt)₂ [bis(ethylbenzene)molybdenum], after each inhibitor, on two surfaces. The first is bare Mo(110), and the second is amorphous SiO₂ with 4.1 OH per nm²"], "method": "Plane-wave PAW DFT, on periodic slabs. Learned potentials quenched any glass and proposed the poses and paths, and r²SCAN+rVV10 refined the lowest, so it gives the structures, bond lengths and charges. The other functionals' energies are single points on those structures, with hybrids only where the slab has a gap. A lower pose or path may exist, and only a few sorts of first reaction were searched. On a layer those were up to three sorts at what is left of the surface, and one attack on the inhibitor.", "known_errors": "Such calculations failed our test of whether they predict a measured selectivity. A kinetic rule, which we fixed beforehand, turned their energies into a call of growth on one surface, on the other, or with no selectivity. It was right for 22 of 50 published cases (44%), where always saying “no selectivity” is right for 25. Of the 25 selective cases it got 6 and had 3 backwards, and it called 9 of the other 25 selective. Where all the functionals agreed it was right for 19 of 38. On 24 further cases it got 11, as does that same guess. This tests the slabs, the energies and that rule together, and says nothing of any one energy's accuracy. The simpler comparisons of rates that are given here weren't tested themselves, and neither they nor the methods' agreement should be read as a forecast of whether or where a film grows. Each surface is one small, ideal patch, which is taken to stay as it is. A rate is that of the most reactive site that was found, however scarce, so a face with few such sites can seem as reactive as one with many. Steps, grain boundaries, dirt, later reactions, the precursor's decomposition in the gas and the growth of nuclei are left out, so a ratio of first steps' rates isn't a film's selectivity. This method's transition states missed our check against measurements: r²SCAN+rVV10 put 18 of 19, mostly of small molecules on silicon and metals, lower against the gas than experiments do, and was off by 0.38 eV on average (76% of their mean size, or 3.7 decades in a rate at 250 °C), and rev-vdW-DF2 by 0.30 eV (59%). A second check judged r²SCAN+rVV10's mean errors by pass marks that we fixed beforehand. Its measurements are mostly of small molecules, and its desorptions mostly of weakly bound ones, near 200 K. The 55 free-energy barriers to desorption from metals were 22% off, mostly too high, which passes, but is no better than guessing one value for all (rev-vdW-DF2 was 30% off, mostly too low, and misses). Without Au and Ag r²SCAN+rVV10's error is 32%, which would miss. The 31 on bare oxides and graphite were 18% off, which passes (rev-vdW-DF2 was 29% off, and misses). The 20 prefactors of desorption were 1.5 decades off, mostly too high, which only just passes, but is no better than guessing one value for all. The 16 free-energy barriers to a first reaction on metals were 26% off, mostly too low, which misses (rev-vdW-DF2 was 26% off, mostly too low, and misses). The 14 free-energy barriers to a layer's decomposition on metals were 51% off, mostly too high, which misses, and is no better than guessing one value for all (rev-vdW-DF2 was 50% off, and misses). The worst was four times too high, in a perfect layer that left its fragments no free site, and 3 more layers gave no value. The 10 chances that a precursor reacts at a collision were 4.2 decades off, too high in 8, which misses, and is no better than guessing one value for all (rev-vdW-DF2 was 4.0 decades off, too high in 8, and misses). About half of those references are our estimates from the dose that saturates a face, whereas the calculation is for its best site. The 12 chances that H₂ or CH₄ reacts at a collision with a metal were 1.6 decades off, too high in 12, which passes (rev-vdW-DF2 was 1.0 decades off, too high in 10, and passes). The 43 full layers' densities were 27% off, which misses. On metals the outcome was right for 42 of 43 molecules that react on heating, and 18 of 27 that leave whole, which misses. Another 5 of its slowest cases hadn't ended. No rate was checked for a precursor of Mo, Ru or Hf, on a native oxide, or for any precursor on a layer. The SiO₂ slab isn't in its lowest form. The values here count from the slab as it was prepared, unless they say otherwise.", "definitions": "Energies are electronic ones, in eV, with no zero-point term. A binding energy, a top and a reaction energy count from the surface and the molecule apart, and are negative where they lie lower. A reaction's top is its highest saddle, or what stands in for one, and its products may lie higher still. Its barrier is that top above the whole molecule's bound state, as it's given. No barrier was searched between that state and the gas or a path's start, so the desorption barrier is taken as the binding's size. A reaction's values are those of the site where its path was followed, and its product may lie lower at another. A table of the fastest reaction's rates takes each method's own fastest at each temperature. But on a layer each reaction's way in from the gas was followed too, and gives the top where it's the harder step. A layer's loss counts from the intact layer, with any co-reactant apart. It's that of one of the better-held molecules, so a weaker one may go sooner, and the last ones later. A method that has no value for it is given r²SCAN+rVV10's in the fates. Those and the uptakes are a freshly dosed layer's, before any co-reactant. A star marks what is bound to the surface, and ·H a molecule or ligand that has taken up a hydrogen.", "rates": {"about": "Rates are by transition-state theory, from each named method's energies on r²SCAN+rVV10's structures, with a value for each temperature. The spread is the range of the methods' logarithms. rev-vdW-DF2 and optB88-vdW are close kin, so their agreement shows little. Gases are ideal, with their translation, rigid rotation, symmetry number and spin. Calculated vibrations are r²SCAN+rVV10's harmonic ones, of the whole molecule and of the surface's light atoms that it engages. A small imaginary one counts as real, and any under 50 cm⁻¹ is raised to that. Estimated vibrations come from a rule of ours, which turns a gas's rigid motions into soft vibrations and is fitted to calculated ones, so their prefactors are only typical ones. On 919 calculated states, most of them outside that fit, it misses the free energy's thermal part by 12% on average (about 13-fold in a rate at 280 °C), and by far more with bulky ligands, so it's shifted to match a like calculated state where there is one. For a bulky precursor that is bonded or reacting on an insulator's layer, that shift instead comes from fits of ours to how tightly its structure is held, made on about 4,000 calculated states. With each face left out in turn, they miss those states' thermal part by 5% on average (about threefold in a rate at 250 °C). They're less sure in the most crowded states, and at a top that is no saddle. On a conductor's layer the same fits are used, and are less sure, since they were made on insulators. They're corrected there by half of their mean miss on the clean face, for that precursor or else for others. Every site is taken to cover 0.2 nm², to match the calculated one, to ignore its neighbours and to trap each molecule that strikes it while it's empty. Desorption follows from that by detailed balance. “At once” marks a constant over kT/h, about 10¹³ s⁻¹, where this theory fails and no spread is given. A reaction's rate is how fast an unreacted site is converted for good, if that were its only reaction. A product can fall back until its by-product leaves, or until a further step uses it up, which is assumed to take a second. Only the time that a site spends unreacted is counted, so a rate can exceed that step's. A layer's group that leaves as a molecule counts as lost only once it's in the gas. An H atom that splits off an arriving molecule on a metal is assumed not to return. The rate includes the wait for a molecule, so it can't exceed the collisions, and methods that all reach that limit may still differ on the barrier. Tunnelling, other conformers and a weakly bound molecule's free gliding are left out, so the spread isn't the whole error. These are single steps on an ideal face, and not rates of growth.", "celsius": [150, 250, 350], "pressures_Pa": {"precursor": 10, "inhibitor": 100, "co-reactant": 100}}, "surfaces": {"Mo(110)": {"is": "bare Mo(110)", "work_function_eV": {"r²SCAN+rVV10": 4.74}}, "SiO₂": {"is": "amorphous SiO₂ with 4.1 OH per nm²", "note": "This is one patch of 1.5 nm² of one glass, whose sites differ from each other and from other patches'. It has strained small rings, and hollows about 5 Å deep.", "slab's_band_edges_from_the_vacuum_eV": {"r²SCAN+rVV10": {"highest_filled": -8.15, "lowest_empty": -1.93}, "HSE06-D3(BJ)": {"highest_filled": -9.09, "lowest_empty": -1.75}}}}, "precursor_on_the_clean_surfaces": {"SiO₂": {"cell": "1.45 nm², 101 atoms before the gas, 1×1 k-points and 540 eV", "whole_molecule": {"held_by": "no bond or hydrogen bond, going by distances", "shortest_distances_Å": {"its Mo to the face's H": 2.83}, "bader_charge_of_the_bound_molecule_e": 0.12, "binding_energy_eV": {"r²SCAN+rVV10": -1.25, "rev-vdW-DF2": -1.07, "optB88-vdW": -1.46, "HSE06-D3(BJ)": -1.32, "ωB97M-V": -1.36, "spread": "0.39 eV (31%)"}, "vibrations": "calculated", "desorption": {"log10_prefactor_per_second_at_250_C": 18.4, "log10_rate_constant_per_second": {"r²SCAN+rVV10": [5.3, 7.8, 9.5], "rev-vdW-DF2": [7.4, 9.5, 10.9], "optB88-vdW": [2.8, 5.8, 7.8], "HSE06-D3(BJ)": [4.4, 7.1, 8.9], "ωB97M-V": [4.0, 6.8, 8.6], "spread": [4.6, 3.7, 3.1]}}}, "fastest_reaction_by_r²SCAN+rVV10_at_250_C": {"equation": "O–H* + Mo(PhEt)₂ → O–Mo(PhEt)(PhEt·H)*", "doubts": ["Its top is the highest structure on the lowest way through all that DFT's search calculated, and may be no true saddle.", "Some of these results are doubtful; see the notes after them."], "sort": "addition of the face's O–H to its PhEt ligand and its Mo", "lengths_at_its_top_Å": {"O–H, parting": 2.18, "H–C, forming": 1.13, "Mo–O, forming": 3.33}, "bader_charge_of_the_gas's_atoms_at_its_end_e": 0.81, "reaction_energy_eV": {"r²SCAN+rVV10": -1.13, "rev-vdW-DF2": -1.01, "optB88-vdW": -1.49}, "vibrations": "calculated", "log10_prefactor_per_second_at_250_C": 12.7, "notes_on_the_results": {"doubts": ["An approximate top stands in for its transition state, so its rate is rough. By r²SCAN+rVV10 at 250 °C its product mostly falls back, so its rate rests on the assumed further step, and would be higher if that is quicker.", "Its reaction energy is that of a lower form of the product, to which no way was calculated."]}}, "other_reactions": [{"equation": "Mo(PhEt)₂ → Mo(PhEt)* + PhEt", "doubts": ["Some of these results are doubtful; see the notes after them."], "r²SCAN+rVV10": {"reaction_energy_with_the_by_product_in_the_gas_eV": 1.58}, "notes_on_the_results": {"doubts": ["Its top is a constrained structure, and no saddle."]}}]}}, "inhibitor_on_the_clean_surfaces": {"Mo(110)": {"cell": "1.12 nm², 64 atoms before the gas, 3×3 k-points and 540 eV", "whole_molecule": {"held_by": "2 bonds between its O and the face's Mo", "shortest_distances_Å": {"its O to the face's Mo": 2.36}, "its_most_stretched_bond": "C–O, by 3%", "bader_charge_of_the_bound_molecule_e": -0.04, "binding_energy_eV": {"r²SCAN+rVV10": -1.08, "rev-vdW-DF2": -0.92, "optB88-vdW": -0.96, "spread": "0.16 eV (15%)"}, "vibrations": "calculated", "desorption": {"log10_prefactor_per_second_at_250_C": 16.7, "log10_rate_constant_per_second": {"r²SCAN+rVV10": [4.9, 7.1, 8.7], "rev-vdW-DF2": [6.8, 8.7, 10.0], "optB88-vdW": [6.4, 8.4, 9.7], "spread": [1.9, 1.6, 1.3]}}}, "fastest_reaction_by_r²SCAN+rVV10_at_250_C": {"equation": "EtOH → OEt* + H*, by O–H scission", "sort": "scission of its O–H bond", "lengths_at_its_top_Å": {"O–H, parting": 1.18}, "bader_charge_of_the_gas's_atoms_at_its_end_e": -1.13, "barrier_eV": {"r²SCAN+rVV10": 0.26, "rev-vdW-DF2": 0.23, "optB88-vdW": 0.26, "spread": "0.03 eV (12%)"}, "vibrations": "calculated", "log10_prefactor_per_second_at_250_C": 13.0}, "log10_rate_of_the_fastest_reaction_per_site_per_second": {"r²SCAN+rVV10": [5.6, 5.5, 5.5], "rev-vdW-DF2": [5.6, 5.5, 5.5], "optB88-vdW": [5.6, 5.5, 5.5], "spread": [0.0, 0.0, 0.0]}, "other_reactions": [{"equation": "EtOH → C₂H₅O* + H*, by C–H scission"}]}, "SiO₂": {"cell": "1.45 nm², 101 atoms before the gas, 1×1 k-points and 540 eV", "whole_molecule": {"held_by": "1 hydrogen bond between its O and the face's H and 1 hydrogen bond between its H and the face's O", "shortest_distances_Å": {"its O to the face's H": 1.59, "its H to the face's O": 1.91}, "bader_charge_of_the_bound_molecule_e": 0.04, "binding_energy_eV": {"r²SCAN+rVV10": -1.0, "rev-vdW-DF2": -0.98, "optB88-vdW": -1.11, "HSE06-D3(BJ)": -1.01, "ωB97M-V": -0.96, "spread": "0.15 eV (15%)"}, "vibrations": "calculated", "desorption": {"log10_prefactor_per_second_at_250_C": 17.0, "log10_rate_constant_per_second": {"r²SCAN+rVV10": [6.3, 8.3, 9.7], "rev-vdW-DF2": [6.5, 8.5, 9.9], "optB88-vdW": [5.0, 7.3, 8.8], "HSE06-D3(BJ)": [6.1, 8.2, 9.6], "ωB97M-V": [6.7, 8.7, 10.0], "spread": [1.7, 1.4, 1.2]}}}, "fastest_reaction_by_r²SCAN+rVV10_at_250_C": {"equation": "OH* + EtOH → OEt* + H₂O", "doubts": ["Some of these results are doubtful; see the notes after them."], "sort": "condensation of its O–H with the face's O–H group", "lengths_at_its_top_Å": {"O–H, parting": 1.16, "Si–O, forming": 1.79, "H–O, forming": 1.18}, "barrier_eV": {"r²SCAN+rVV10": 1.32, "rev-vdW-DF2": 1.33, "optB88-vdW": 1.42, "HSE06-D3(BJ)": 1.5, "ωB97M-V": 1.47, "spread": "0.18 eV (14%)"}, "reaction_energy_with_the_by_product_in_the_gas_eV": {"r²SCAN+rVV10": -0.16, "rev-vdW-DF2": -0.16, "optB88-vdW": -0.21, "HSE06-D3(BJ)": -0.16, "ωB97M-V": -0.19, "spread": "0.05 eV (31%)"}, "desorption_barrier_of_the_by_product_eV": "The products lie under 0.1 eV higher apart than where the path ended, which may be a strained state.", "vibrations": "calculated", "log10_prefactor_per_second_at_250_C": 11.5, "notes_on_the_results": {"doubts": ["A stretch of its way has no located saddle, and a higher one may lie there.", "One of its bonds parts where no saddle was located, so its saddle is that of another stage."]}}, "log10_rate_of_the_fastest_reaction_per_site_per_second": {"r²SCAN+rVV10": [-3.2, -2.5, -2.2], "rev-vdW-DF2": [-3.6, -2.9, -2.5], "optB88-vdW": [-3.5, -2.5, -2.1], "HSE06-D3(BJ)": [-4.0, -4.3, -3.6], "ωB97M-V": [-4.3, -4.2, -3.7], "spread": [1.1, 1.8, 1.6]}, "other_reactions": [{"equation": "EtOH → OEt* + H*, by O–H scission, opening one of the face's Si–O bonds", "notes_on_the_results": {"doubts": ["At 250 °C its product mostly falls back.", "A path with a saddle 0.37 eV lower was passed over, for its poorer product or its other stages."]}}]}}, "inhibitor_layers": {"Mo(110)": {"form": "a layer of C₂H₅O from EtOH, held by O–Mo bonds (EtOH → C₂H₅O* + ½ H₂)", "molecules_in_the_cell": 9, "molecules_per_nm2": 5.9, "height_Å": 4.6, "bonds_to_the_face": {"O–Mo": {"for_each_molecule": 2.9, "mean_Å": 2.21}}, "share_of_the_face_hidden_from_above": 0.95, "widest_opening_from_above_Å": 1.1, "widest_opening_with_one_missing_Å": 2.2, "energy_of_adding_the_first_eV": {"r²SCAN+rVV10": -2.02, "rev-vdW-DF2": -1.87, "optB88-vdW": -1.95, "spread": "0.15 eV (7%)"}, "loss_by_heat": {"equation": "C₂H₅O* → C₂H₅* + O*", "doubts": ["Some of these results are doubtful; see the notes after them."], "top_eV": {"r²SCAN+rVV10": 0.97, "rev-vdW-DF2": 0.91, "optB88-vdW": 0.9, "spread": "0.07 eV (7%)"}, "reaction_energy_eV": {"r²SCAN+rVV10": -0.83, "rev-vdW-DF2": -0.69, "optB88-vdW": -0.66, "spread": "0.17 eV (20%)"}, "vibrations": "calculated and estimated", "log10_rate_of_crossing_its_top_per_molecule_per_second": {"r²SCAN+rVV10": [2.5, 4.6, 6.1], "rev-vdW-DF2": [3.3, 5.2, 6.6], "optB88-vdW": [3.4, 5.3, 6.6], "spread": [0.9, 0.7, 0.5]}, "notes_on_the_results": {"doubts": ["In C₂H₅O* → C₂H₅* + O* nothing was followed to the gas. Its products were reached by no joined path, and may still lie far above their lowest places. So the molecule may decompose nearly as fast as it crosses that top.", "Its reaction energy is that of a lower form of the product, to which no way was calculated.", "The layer is crowded, in that its weakest molecule gains 1.0 eV less than a lone one in r²SCAN+rVV10. Any one molecule's loss can relieve that, so a fast loss may only thin the layer."]}}}, "SiO₂": {"form": "a layer of C₂H₅O from EtOH, held by O–Si bonds, in place of some of the face's OH (EtOH + OH* → C₂H₅O* + H₂O)", "molecules_in_the_cell": 5, "molecules_per_nm2": 3.4, "height_Å": 2.1, "bonds_to_the_face": {"O–Si": {"for_each_molecule": 1.0, "mean_Å": 1.61}}, "hydrogen_bonds": {"the face's O–H to its O": {"for_each_molecule": 0.2, "mean_Å": 2.04}}, "share_of_the_face_hidden_from_above": 0.62, "widest_opening_from_above_Å": 4.2, "widest_opening_with_one_missing_Å": 4.8, "face's_protons_left_in_the_cell": {"O–H": 1}, "energy_of_adding_the_first_eV": {"r²SCAN+rVV10": -0.2, "rev-vdW-DF2": -0.21, "optB88-vdW": -0.29, "HSE06-D3(BJ)": -0.23, "ωB97M-V": -0.24, "spread": "0.09 eV (45%)"}, "loss_by_heat": {"equation": "C₂H₅O* + H* → EtOH", "doubts": ["Some of these results are doubtful; see the notes after them."], "top_eV": {"rev-vdW-DF2": 1.51, "optB88-vdW": 1.58, "HSE06-D3(BJ)": 1.62, "ωB97M-V": 1.69}, "reaction_energy_with_the_by_product_in_the_gas_eV": {"r²SCAN+rVV10": 2.22, "rev-vdW-DF2": 2.04, "optB88-vdW": 2.22, "HSE06-D3(BJ)": 2.13, "ωB97M-V": 2.23, "spread": "0.19 eV (9%)"}, "vibrations": "calculated", "log10_rate_per_molecule_per_second": {"r²SCAN+rVV10": [-8.2, -3.4, -0.4], "rev-vdW-DF2": [-6.0, -1.8, 0.8], "optB88-vdW": [-8.2, -3.4, -0.2], "HSE06-D3(BJ)": [-7.1, -2.7, 0.0], "ωB97M-V": [-8.3, -3.6, -0.7], "spread": [2.3, 1.8, 1.5]}, "notes_on_the_results": {"doubts": ["Another proposed path, which might be lower, came to nothing in DFT.", "The step C₂H₅O* + H* → EtOH uses up a cell's 1 remaining acidic H, so by itself it can take at most 1 of its 5 molecules, and only thins the layer."]}}, "loss_by_H₂": {"equation": "C₂H₅O* + H₂ → EtOH + H*", "doubts": ["Some of these results are doubtful; see the notes after them."], "top_eV": {"r²SCAN+rVV10": 2.14, "rev-vdW-DF2": 2.09, "optB88-vdW": 2.14, "HSE06-D3(BJ)": 2.12, "ωB97M-V": 2.24, "spread": "0.15 eV (7%)"}, "reaction_energy_with_the_by_product_in_the_gas_eV": {"r²SCAN+rVV10": 1.33, "rev-vdW-DF2": 1.22, "optB88-vdW": 1.37, "HSE06-D3(BJ)": 1.21, "ωB97M-V": 1.31, "spread": "0.16 eV (12%)"}, "vibrations": "calculated", "log10_rate_per_molecule_per_second": {"r²SCAN+rVV10": [-22.4, -17.4, -14.0], "rev-vdW-DF2": [-21.8, -16.9, -13.6], "optB88-vdW": [-22.5, -17.4, -14.0], "HSE06-D3(BJ)": [-22.2, -17.2, -13.8], "ωB97M-V": [-23.6, -18.4, -14.8], "spread": [1.8, 1.5, 1.2]}, "notes_on_the_results": {"doubts": ["One of its bonds parts where no saddle was located, so its saddle is that of another stage."]}}, "notes_on_the_results": {"doubts": ["By r²SCAN+rVV10 this form wouldn't be taken up in 100 s at 100 Pa and then stay for a second, between 100 and 300 °C, so the layer may not form."]}}}, "precursor_on_a_full_layer": {"Mo(110)": {"note": "These take the layer as given, though r²SCAN+rVV10 doesn't show it to stay at 150 or 250 or 350 °C.", "cell": "1.54 nm², with 160 atoms in the slab and its layer, 2×2 k-points and a cutoff of 540 eV", "doubts": ["Some of these results are doubtful; see the notes after them."], "whole_molecule": {"held_by": "no bond or hydrogen bond, going by distances", "shortest_distances_Å": {"its H to an inhibitor's H": 2.04}, "height_of_its_Mo_above_the_undisturbed_layer's_highest_heavy_atom_Å": 3.8, "bader_charge_of_the_bound_molecule_e": 0.0, "binding_energy_eV": {"r²SCAN+rVV10": -0.62, "rev-vdW-DF2": -0.53, "optB88-vdW": -0.79, "spread": "0.26 eV (42%)"}, "vibrations": "estimated", "desorption": {"log10_rate_constant_per_second": {"r²SCAN+rVV10": [12.4, "at once", "at once"], "rev-vdW-DF2": ["at once", "at once", "at once"], "optB88-vdW": [10.4, 12.0, 13.0]}}}, "fastest_reaction_by_r²SCAN+rVV10_at_250_C": {"equation": "Mo(PhEt)₂ → C₁₆H₁₉Mo* + H*, by C–H scission", "doubts": ["Some of these results are doubtful; see the notes after them."], "sort": "scission of one of its C–H bonds", "lengths_at_its_top_Å": {"C–H, parting": 1.46}, "barrier_eV": {"r²SCAN+rVV10": 1.26, "rev-vdW-DF2": 1.45, "optB88-vdW": 1.52, "spread": "0.26 eV (21%)"}, "top_eV": {"r²SCAN+rVV10": 0.64, "rev-vdW-DF2": 0.92, "optB88-vdW": 0.73, "spread": "0.28 eV (44%)"}, "reaction_energy_eV": {"r²SCAN+rVV10": -0.46, "rev-vdW-DF2": -0.09, "optB88-vdW": -0.33, "spread": "0.37 eV (80%)"}, "vibrations": "estimated", "log10_prefactor_per_second_at_250_C": 12.2, "notes_on_the_results": {"doubts": ["By r²SCAN+rVV10 at 250 °C its H could return within a second, so its rate holds only if that H is carried off.", "Its saddle wasn't followed down to the reactants and the products."]}}, "log10_rate_of_the_fastest_reaction_per_site_per_second": {"r²SCAN+rVV10": [-8.3, -7.2, -6.4], "rev-vdW-DF2": [-11.7, -9.9, -8.7], "optB88-vdW": [-9.4, -8.1, -7.1], "spread": [3.4, 2.7, 2.3]}, "notes_on_the_results": {"doubts": ["The search took the layer to a lower form. Relaxed alone in r²SCAN+rVV10, it lies 0.07 eV lower for the bound precursor, and that energy counts from it. No barrier to the layer's change was calculated."]}}, "SiO₂": "It wasn't calculated, since this layer isn't shown to stay at any of these temperatures, by any of the methods."}, "precursor_on_a_layer_with_one_molecule_missing": {"Mo(110)": {"note": "These take the layer as given, though r²SCAN+rVV10 doesn't show it to stay at 150 or 250 or 350 °C.", "cell": "1.54 nm², with 152 atoms in the slab and its layer, 2×2 k-points and a cutoff of 540 eV", "not_searched": ["The products of scission of its Mo–PhEt bond didn't keep their bonds as DFT relaxed them."], "whole_molecule": {"held_by": "no bond or hydrogen bond, going by distances", "shortest_distances_Å": {"its H to an inhibitor's H": 2.24}, "height_of_its_Mo_above_the_undisturbed_layer's_highest_heavy_atom_Å": 3.0, "bader_charge_of_the_bound_molecule_e": 0.0, "binding_energy_eV": {"rev-vdW-DF2": -0.63, "optB88-vdW": -0.93}, "vibrations": "estimated", "desorption": {"log10_prefactor_per_second_at_250_C": 18.4, "log10_rate_constant_per_second": {"rev-vdW-DF2": [12.2, "at once", "at once"], "optB88-vdW": [8.7, 10.6]}}}, "fastest_reaction_by_r²SCAN+rVV10_at_250_C": {"equation": "Mo(PhEt)₂ → C₁₆H₁₉Mo* + H*, by C–H scission", "doubts": ["Some of these results are doubtful; see the notes after them."], "sort": "scission of one of its C–H bonds", "lengths_at_its_top_Å": {"C–H, parting": 1.43}, "barrier_eV": {"rev-vdW-DF2": 1.15, "optB88-vdW": 1.27}, "top_eV": {"r²SCAN+rVV10": 0.25, "rev-vdW-DF2": 0.51, "optB88-vdW": 0.34, "spread": "0.26 eV (104%)"}, "reaction_energy_eV": {"r²SCAN+rVV10": -0.95, "rev-vdW-DF2": -0.64, "optB88-vdW": -0.83, "spread": "0.31 eV (33%)"}, "vibrations": "estimated", "log10_prefactor_per_second_at_250_C": 12.3, "notes_on_the_results": {"doubts": ["By r²SCAN+rVV10 at 250 °C its H could return within a second, so its rate holds only if that H is carried off.", "Its saddle wasn't followed down to the reactants and the products.", "The search met a form of the layer that lies 0.16 eV below the one that it was given, and its energies count from that.", "The search moved inhibitors by up to 1.6 Å across the face, and the energies include that. No barrier to those moves was calculated, so the layer may block more than this shows."]}}, "log10_rate_of_the_fastest_reaction_per_site_per_second": {"r²SCAN+rVV10": [-3.5, -3.3, -3.1], "rev-vdW-DF2": [-6.7, -5.9, -5.3], "optB88-vdW": [-4.6, -4.2, -3.8], "spread": [3.2, 2.6, 2.2]}, "notes_on_the_results": {"doubts": ["The search met a form of the layer that lies 0.16 eV below the one that it was given, and its energies count from that."]}}, "SiO₂": "It wasn't calculated, since this layer isn't shown to stay at any of these temperatures, by any of the methods."}, "comparison": {"about": "These are calculated steps on ideal slabs, and no forecast of whether or where a film grows, even where the methods agree. A rule that we built on such steps called 22 of 50 published cases of selective deposition rightly (44%), where always saying “no selectivity” gets 25. What follows comes from the same states as the rates above. The precursor's uptake is how often an empty site gains it for at least a second. Where the bound molecule stays that long, every collision is assumed to count, less any that a calculated saddle before that state turns back. Otherwise it's the collisions times the chance of its likeliest reaction that leaves its central atom there. It has a range where a product can fall back or carry that atom off, or where the whole molecule, if it ignored its neighbours, would fill most sites but leaves within a second, as the further step that uses that state up takes a second or no time. Where r²SCAN+rVV10 has a by-product leave within that second, its calculated exit is the further step, and gives no range. By our own criterion the inhibitor stays where a lone molecule takes the layer's form within 100 s at 100 Pa, and then can't return to the gas within a second. A form that loses an H to a metal, or an acidic one to a bare metallic nitride's N or a metal's adsorbed O (whose hop to the metal is assumed), stays instead unless it's over 0.2 eV uphill in free energy, with that H adsorbed or gone as H₂ at 0.1 Pa, and always where we lack the H's energy. The layer is then taken to be complete, unless heat removes one of its molecules, or takes one over the top of a scission on a metal (other than a β hydrogen's), within a second, which may only thin it, and the precursor then has no rate. Nor has it where a form that wouldn't last crosses such a top, or loses one of two fragments other than H, sooner than it returns to the gas. Otherwise, where no form stays the surface is taken to be clean, though a few molecules may still break there, and where only another form does, whose layer wasn't calculated, the precursor has no rate. A layer is full by our own cut-off on what a further molecule gains, and a missing molecule's site is as it was before the inhibitor came. Further bonds, cross-links and reactions of a molecule's leftover ligands are left out, and only a few sorts of loss were searched. A form that has given off a by-product is assumed not to return, though on a hydroxylated oxide it might, by taking a neighbouring OH's proton.", "the_inhibitor's_fate": {"Mo(110)": {"r²SCAN+rVV10": ["thins or decomposes", "thins or decomposes", "thins or decomposes"], "rev-vdW-DF2": ["thins or decomposes", "thins or decomposes", "thins or decomposes"], "optB88-vdW": ["thins or decomposes", "thins or decomposes", "thins or decomposes"]}, "SiO₂": {"r²SCAN+rVV10": ["reacts too slowly to stay", "reacts too slowly to stay", "reacts too slowly to stay"], "rev-vdW-DF2": ["reacts too slowly to stay", "reacts too slowly to stay", "reacts too slowly to stay"], "optB88-vdW": ["reacts too slowly to stay", "reacts too slowly to stay", "reacts too slowly to stay"], "HSE06-D3(BJ)": ["reacts too slowly to stay", "reacts too slowly to stay", "reacts too slowly to stay"], "ωB97M-V": ["reacts too slowly to stay", "reacts too slowly to stay", "reacts too slowly to stay"]}}, "log10_of_the_precursor's_uptake_on_Mo(110)_over_that_on_SiO₂": {"without the inhibitor": {"r²SCAN+rVV10": ["5.9 to 7.4", "5.9 to 9.7", "5.9 to 11.3"], "rev-vdW-DF2": ["6.5 to 8.9", "6.4 to 10.9", "6.3 to 12.3"], "optB88-vdW": ["0.0 to 3.2", "2.0 to 6.3", "2.6 to 8.4"], "spread": [6.5, 4.6, 3.9]}}, "at_250_C": {"the inhibitor": "By r²SCAN+rVV10, on Mo(110) the inhibitor thins or decomposes, and on SiO₂ it reacts too slowly to stay. On Mo(110) heat breaks up a better-held molecule of the layer in very roughly 10^-5 s (C₂H₅O* → C₂H₅* + O*, -0.8 eV), though its fragments may rejoin. What that leaves can differ from the calculated gap. On SiO₂ the inhibitor would react in about 10^2.5 s, so a longer dose or a slightly lower barrier would leave some of it.", "without the inhibitor": "By r²SCAN+rVV10, on Mo(110) the precursor binds by 4.0 eV and stays, and is assumed to be taken up at every collision, which is an upper limit, as any barrier on its way in is left out. On Mo(110) its bound state already has a bond far longer than in the gas, and so is partly reacted. On SiO₂ the precursor is taken up by reacting (O–H* + Mo(PhEt)₂ → O–Mo(PhEt)(PhEt·H)*), at very roughly 10^-6 s⁻¹, or at very roughly 10^-2 s⁻¹ if that product, which can fall back, is used up at once. On SiO₂ the top is approximate, so the rate is rough. On SiO₂ that reaction may have an easier way than the one that is given, so the rate may be too low. Its calculated uptake is at least tenfold faster on Mo(110) by all 3 methods."}}, "run_times": {"about": "Measured hours of all the calculations that this pair draws on, most of which other records share. A card is a GPU.", "programs": ["dft", "dft", "PET-MAD-S 1.6.0", "simple-dftd3 1.7"], "r²SCAN+rVV10": {"core_hours": 2660.89, "card_hours": 0.91}, "rev-vdW-DF2": {"core_hours": 259.45}, "optB88-vdW": {"core_hours": 237.14}, "HSE06-D3(BJ)": {"core_hours": 0.41, "card_hours": 0.2}, "ωB97M-V": {"core_hours": 1.17, "card_hours": 0.33}, "searches, and other runs": {"core_hours": 843.22, "card_hours": 0.31}}}